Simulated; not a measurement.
{"formula": "CsRb2BP2", "space_group": "C2/c", "property": "orbital make-up of the electronic states", "method": {"name": "r²SCAN+rVV10, with Löwdin's projections of the states", "program": "our DFT code", "known_error": "In our tests on 61 crystals, our DFT code and VASP agreed within 0.05 eV on a centre and 1 point on a share nine times in ten, but another choice of orbitals often changes a share by 10 to 60% of itself, and typically moves a centre by 0.1 eV, or by 0.3 for an early metal's d and 0.7 for a metal's p."}, "notes": ["Our DFT code projects the states on free atoms' orbitals, made orthogonal by Löwdin's method, and our own script averages over energy, so counts and shares are approximate.", "A shell's centre is the mean energy of the middle 80% of its filled states, over all its element's atoms, and its marks are the means around their 10% and 90% points. Its count includes its share of the bonds, so a formally empty shell has one too.", "Energies are from the valence-band top, and states are counted down to −17 eV. A shell may have gaps between its marks, so its centre is a mean and needn't be a level. Weight in a distant band can pull a mark far out, and the centre too.", "The shares of the highest filled and the lowest empty state are means over any states that are degenerate with them. Those within 0.3 eV can differ, since a flatter band nearby can outweigh that state.", "The empty d shell of Cs isn't projected on, so the other atoms' shares take in part of that weight.", "These states are calculated without spin–orbit coupling, which would split Cs 5p and Rb 4p.", "The remaining notes are on the crystal's structure and ground state.", "The gap in r²SCAN+rVV10 is typically 20 to 30% too narrow, by our tests."], "caution": "Some of these results are doubtful; see the notes after them.", "structure": {"cell": {"a": 9.771, "b": 9.043, "c": 9.609, "beta": 110.28}, "sites": [["Cs", "4e", 0, 0.1633, 0.25], ["Rb", "8f", 0.2107, 0.4498, 0.9836], ["B", "4e", 0, 0.7769, 0.25], ["P", "8f", 0.1198, 0.225, 0.6478]], "relaxed_in": "r²SCAN+rVV10", "starting_structure": "a calculated one, made by putting other elements into a structure from the Materials Project or the Crystallography Open Database and relaxing it with the learned potential PET-OMat"}, "values": {"filled_shells": {"Cs 5p": {"electrons_per_atom": 5.9, "centre_eV": -9.02, "lower_mark_eV": -9.4, "upper_mark_eV": -8.8}, "Rb 4p": {"electrons_per_atom": 6.0, "centre_eV": -11.67, "lower_mark_eV": -12.0, "upper_mark_eV": -11.3}, "B 2p": {"electrons_per_atom": 2.6, "centre_eV": null, "lower_mark_eV": null, "upper_mark_eV": -1.8}, "P 3p": {"electrons_per_atom": 4.2, "centre_eV": -1.46, "lower_mark_eV": -4.0, "upper_mark_eV": -0.2}}, "shares_within_0.3_eV_of_the_valence_band_top_percent": {"P 3p": 92, "the rest": 7}, "shares_within_0.3_eV_of_the_conduction_band_bottom_percent": {"B 2p": 7, "P 3p": 4, "the rest": 89}, "shares_of_the_highest_filled_state_percent": {"P 3p": 97, "the rest": 3}, "shares_of_the_lowest_empty_state_percent": {"P 3p": 2, "the rest": 98}}, "ground_state": {"method": "r²SCAN+rVV10", "program": "our DFT code", "energy_above_hull_meV_per_atom": 1, "magnetic_order": "none"}, "notes_on_the_results": {"notes": ["Part of B 2p lies far down, among the s bands, which pull its lower mark down to −9.5 eV, and can pull its centre too, which comes out at −3.71 eV, so neither is given as a value.", "The highest energy at which Cs 5p holds most of the states is −8.61 eV, and the next band begins 4.30 eV above that. The highest energy at which Rb 4p holds most of the states is −11.46 eV, and the next band begins 0.75 eV above that.", "The rest of the states lies in shells that aren't named, such as most elements' outer s, or in no orbital, as between the atoms. At the conduction-band bottom it is so large that the named shells are a poor description. Most metals' empty p shells aren't projected on, so their neighbours' counts and shares take in part of that weight."]}, "run_times": {"this_property": ["Our DFT code, r²SCAN+rVV10 single point with density of states (12 atoms, 48 k-points, 486-point k-mesh for the density of states): 38 s on 16 vCPUs (Intel Xeon)."]}}